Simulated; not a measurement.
{"formula": "Cu4SnP10", "space_group": "R3m", "property": "barrier to an ion's migration", "of": {"ion": "Cu", "charge": 1, "mechanism": "interstitial", "path": "the easiest"}, "method": {"name": "r²SCAN in a supercell, on paths from nudged elastic bands in the learned potential PET-MAD", "program": "The DFT code, with UPET 0.3.1 and ASE 3.30 for the paths", "known_error": "For insulators' own interstitials we have compared only four barriers with measurements, and plain r²SCAN was 0.2 to 0.4 eV too low for F in three fluorites, and 0.06 for Ag in AgBr."}, "notes": ["The barrier is the least energy, above the lowest form of one isolated interstitial, at which the hops that were found join into an endless path. The energy to make the interstitial, its binding to other defects, and zero-point motion are left out.", "The supercell has 60 atoms and repeats every 10.3 Å, with the crystal's lattice held. The interstitial is made by adding Cu⁺, against a uniform background charge, so no polaron goes with it.", "The potential's own figures, the hops' lengths and the size corrections come from structures that the learned potential PET-MAD relaxed and DFT didn't. The potential was trained on r²SCAN, and has no notion of charge.", "Each energy has its own size correction, for the strain between the defect and its periodic copies, which the potential finds in a cell of 240 atoms.", "The search follows a limited number of forms and hops, and can miss a lower path.", "Fixed settings of the search for hops, unless a run says otherwise: BFGS relaxes the defect's forms to 0.015 eV/Å or for 150 steps, whichever comes first. Each hop is first relaxed halfway along, in up to 5 of the roomiest ways past the atoms in between. Only hops that may bear on a barrier, and a few more, get a band, by one of those ways. Another way gets one only if its middle lies below that band's top, so a lower way can be missed. A band starts with 5 to 9 images between its ends, and has springs of 1 eV/Å² and the improved tangent. FIRE moves it to 0.3 eV/Å or for 25 steps, and then, with its top image climbing and looser limits for the others, to 0.04 eV/Å or for 80 steps. A band that passes a resting place is split there. A top image that hasn't settled is then moved on its own, by BFGS. A hop is given up if its ends relax to other places, if over 0.12 eV/Å is left on its top image, or if an atom jumps over 2.2 Å between images. In a larger cell BFGS relaxes each form and saddle to 0.01 eV/Å or for 110 steps, with a saddle kept from moving along its unstable mode, or along its band if none is found. It counts as lost there if its fastest atom's distance to one of its 4 nearest neighbours changes by over 0.3 Å. Any band still running 120 minutes into the search is stopped, and so is any relaxation at 180 minutes.", "Fixed settings of the denser bands in PET-MAD: up to 12 hops that still have no saddle, and may decide the easiest path or the barrier that was asked for, get such bands from two starts, and keep the lower. Those have 7 to 35 images between their ends, whatever number the run has set, and springs of 5 eV/Å². FIRE moves them whole for up to 250 steps, and only then do their top images climb, by BFGS. They are given up 220 minutes into the search, and in this potential the search's other two limits on time are 180 minutes longer than usual.", "Fixed settings of DFT's correction of a hop: it takes up to 10 quasi-Newton steps, which start from the potential's force constants and move no atom over 0.2 Å. They end once the next is predicted to change the energy by under 0.02 eV, or 0.06 after the last that is allowed, and that change is added. A saddle whose first forces reach 0.15 eV/Å (rms) is also tested by a step off it, if any step is left.", "The values leave out spin–orbit coupling."], "values": {"barrier_eV": 0.88, "path_crosses_the_crystal": "in the ab plane", "hops_calculated_in_DFT": [{"between": "form A and form B", "atoms_move_by_Å": [3.26, 2.27], "saddle_above_the_lowest_form_eV": 0.88}], "neighbours_of_the_ion_that_moves_farthest": {"at_the_limiting_saddle": "3 P at 2.25 Å and 3 Cu at 2.33 to 2.64 Å", "nearest_other_atom_there": "P at 3.22 Å", "nearest_P_there_had_they_not_moved": "2.19 to 2.24 Å"}, "size_correction_in_the_barrier_eV": -0.02, "by_the_learned_potential_alone": {"barrier_eV": 0.85, "energies_along_the_limiting_hop_without_size_correction_eV": [0.0, 0.18, 0.45, 0.78, 0.87, 0.85, 0.73, 0.56, 0.47], "limiting_hop_bows_by_Å": 0.6}}, "structure": {"cell": {"a": 7.276, "c": 17.762}, "sites": [["Cu", "3a", 0, 0, 0], ["Cu", "9b", 0.1632, 0.8368, 0.2067], ["Sn", "3a", 0, 0, 0.4279], ["P", "3a", 0, 0, 0.873], ["P", "9b", 0.1631, 0.8369, 0.832], ["P", "9b", 0.1647, 0.8353, 0.7092], ["P", "9b", 0.1713, 0.8287, 0.3326]], "relaxed_in": "r²SCAN", "starting_structure": "a calculated one from the Materials Project"}, "ground_state": {"method": "r²SCAN", "program": "dft", "energy_above_hull_meV_per_atom": 0, "magnetic_order": "none"}, "notes_on_the_results": {"notes": ["As the potential relaxes it, without DFT, the interstitial can rest in several forms. Form A is at (0.33, 0.67, 0.02), with 3 P at 2.24 Å and 1 Sn at 2.55 Å (1 atom of Sn has moved 1.1 Å). Form B, which is 0.46 eV higher, is at (0.33, 0.67, 0.25), with 3 P at 2.51 Å, 1 Sn at 2.70 Å and 3 Cu at 2.45 Å. Form C, which is 0.66 eV higher, is at (0.08, 0.54, 0.19), with 3 P at 2.37 to 2.70 Å, 1 Sn at 2.55 Å and 2 Cu at 2.38 Å.", "On the potential's interstitial and saddle, r²SCAN found forces of 0.13 eV/Å (rms). Relaxing them in r²SCAN moved atoms by up to 0.33 Å. That took 1 step for the interstitial and 6 steps for the saddle.", "Of 18 candidate hops, the potential has a finished band for 15. With no correction for the cell's size, it has the limiting hop's top at 0.87 eV. The lowest hops that this calculation left to the potential are one from form B to form C, of 1.97 Å along ⟨−2 2 1⟩, with its top at 0.79 eV; one from form C to form C, in which 2 atoms move together, by 1.97 and 1.97 Å, at 1.23 eV; one from form A to form C, of 3.42 Å, at 1.25 eV. Those with no finished band include one from form A to form C, in which 2 atoms move, by 4.45 and 3.26 Å, whose roughly relaxed middle lies at 0.99 eV.", "Joining hops into one network in all three directions takes 1.39 eV, by a calculation that rests partly on structures which only the potential relaxed.", "In the supercell the potential has 0.87 eV for the saddle that limits its own easiest path, and on the same structures, with no atom moved, a second potential, PET-OMat, has 0.36 eV.", "The remaining notes are on the crystal's structure and ground state.", "At its size, the gap in r²SCAN is typically 20 to 40% too narrow, by our tests, and can be under half the real one."]}, "run_times": {"this_property": ["The learned potential PET-MAD, relaxations and nudged elastic bands for an interstitial's hops, then single points of the smaller cell in PET-OMat (61 atoms, at least 15 paths, minima and saddles relaxed again with 241 atoms): 2.0 h on 16 vCPUs (Intel Xeon).", "The learned potential PET-MAD, finite-difference Hessian to precondition DFT's steps, 2 runs (61 atoms): 43 to 45 s each on 4 vCPUs (AMD EPYC).", "r²SCAN single point, 9 runs (61 atoms, 4 k-points, charged cell): 21 to 31 s each on 4 vCPUs (AMD EPYC), summing to 3.8 min.", "Together these used 32 vCPU-hours."]}}